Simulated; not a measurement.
{"formula": "CsRbHfO3", "space_group": "C2/c", "property": "relaxed structure and formation energy", "method": {"name": "r²SCAN", "program": "dft", "known_error": "On oxides and halides in our tests, it missed measured formation enthalpies by 0.07 eV per atom and volumes by 1% on average. Its competing phases and elements may have used any of our builds. Put on one zero, their energies agreed within 0.13 meV per atom in nine of ten, but about one magnetic run in fifty ended in another state."}, "notes": ["A learned potential took the relaxation's first steps, and DFT finished it. No distortion of lower symmetry was looked for, except any that an order of spins or orbitals brings, so the crystal may be unstable against one.", "The values with spin–orbit coupling rest on a further run, with no atom moved. All the others leave it out.", "The hull is built from a list of measured and predicted phases of these elements, in the same method. Most of those were relaxed by a learned potential and then loosely by DFT, which in a few left the potential's cell as it was.", "In our tests the cohesive energies of 22 transition metals missed by 0.4 eV per atom on average, and a compound carries its elements' errors in proportion.", "A label such as O1 counts that element's sites, in the structure's order.", "The formation energy is relative to bcc Cs, bcc Rb, hcp Hf and O₂ molecules.", "The gap in r²SCAN is typically 20 to 30% too narrow, by our tests."], "values": {"formation_energy_eV_per_atom": -2.684, "energy_above_hull_meV_per_atom": 19, "cohesive_energy_eV_per_atom": 5.4, "band_gap_eV": 4.02, "gap_is_direct": true, "least_direct_gap_eV": 4.02, "density_g_per_cm3": 5.8, "volume_Å3_per_atom": 21.23, "magnetic_order": "none", "formation_energy_with_spin_orbit_eV_per_atom": -2.683, "band_gap_with_spin_orbit_eV": 4.01, "least_direct_gap_with_spin_orbit_eV": 4.01, "dimensions_of_bonding": 3, "is_polar": false, "nearest_neighbours_Å": {"Hf–O": 1.92, "Rb–O": 2.76, "Cs–O": 3.04}, "neighbours": {"Cs": "8 O at 3.04 to 3.85 Å and 2 Rb at 3.63 Å [2 more O at 4.05 Å]", "Rb": "5 O (2 at 2.76, 2 at 2.78 and 1 at 2.81 Å)", "Hf": "5 O (1 at 1.92, 2 at 2.05 and 2 at 2.10 Å)", "O1": "1 Hf at 1.92 Å, 1 Rb at 2.81 Å and 4 Cs (2 at 3.04 and 2 at 3.40 Å)", "O2": "2 Hf at 2.05 and 2.10 Å (101° apart), 2 Rb at 2.76 and 2.78 Å and 2 Cs at 3.56 and 3.85 Å"}, "shortest_distances_of_other_pairs_Å": {"Hf–Hf": 3.21, "Rb–Rb": 3.73, "Rb–Hf": 3.77, "Cs–Hf": 3.89}, "lowest_mixture_of_other_formulas": [{"formula": "Cs2HfO3", "space_group": "Cmcm", "share_of_atoms": 0.5, "formation_energy_eV_per_atom": -2.696, "structure_is_from": "the Materials Project"}, {"formula": "Rb2HfO3", "space_group": "Cmcm", "share_of_atoms": 0.5, "formation_energy_eV_per_atom": -2.698, "structure_is_by_analogy": true}], "energy_above_that_mixture_meV_per_atom": 13}, "structure": {"cell": {"a": 6.67, "b": 12.977, "c": 5.917, "beta": 95.64}, "sites": [["Cs", "4e", 0, 0.2511, 0.25], ["Rb", "4e", 0, 0.5873, 0.25], ["Hf", "4e", 0, 0.9515, 0.25], ["O", "4e", 0, 0.8035, 0.25], ["O", "8f", 0.1941, 0.0175, 0.4985]], "relaxed_in": "r²SCAN", "before_relaxation": {"source": "a calculated one from the Alexandria database", "space_group": "C2/c", "cell": {"a": 6.755, "b": 13.214, "c": 5.938, "beta": 94.43}, "sites": [["Cs", "4e", 0, 0.2473, 0.25], ["Rb", "4e", 0, 0.5866, 0.25], ["Hf", "4e", 0, 0.9515, 0.25], ["O", "4e", 0, 0.8049, 0.25], ["O", "8f", 0.193, 0.0145, 0.4975]]}}, "notes_on_the_results": {"notes": ["Through its 5 O, Hf shares edges with 2 Hf. That count leaves out Cs and Rb.", "The crystal lies 19 meV per atom above another structure of this formula, one from our own calculations in space group P2_1/m. That structure has a formation energy of −2.703 eV per atom and 20.4 Å³ per atom, and is listed with 12 atoms in its primitive cell. On its own mesh of k-points, that structure's gap is 4.5 eV in r²SCAN.", "No moments survive from a start with parallel spins.", "The band gap is direct, at Γ."]}, "run_times": {"relaxation_and_ground_state": ["The learned potential PET-MAD, first guess at the structure, which DFT may not use (12 atoms): 11 s on 4 vCPUs (AMD EPYC).", "r²SCAN single point, 3 runs (12 atoms): from 6 s (24 k-points) to 14 s (160 k-points) on 4 vCPUs (AMD EPYC), summing to 34 s.", "r²SCAN relaxation (12 atoms, 45 k-points, 6 steps): 5 s on 16 vCPUs (AMD EPYC).", "r²SCAN single point with band energies (12 atoms, 45 k-points, bands at 97 k-points): 12 s on 16 vCPUs (Intel Xeon).", "r²SCAN single point with band energies (12 atoms, 45 k-points, bands at 5 k-points): 7 s on 4 vCPUs (AMD EPYC).", "r²SCAN+SOC single point with band energies (12 atoms, 24 k-points, bands at 11 k-points): 5 s on 16 vCPUs (AMD EPYC).", "Together these used 9.3 vCPU-minutes."]}}